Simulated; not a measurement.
{"formula": "Ga2SiO4F2", "space_group": "Pnma", "property": "electric field gradients and quadrupole couplings", "method": {"name": "r²SCAN", "program": "dft", "known_error": "In our tests on 74 crystals, 83 quadrupole couplings of various elements lay typically 10% from the measured ones, and within 25% four times in five, though small ones can be far off."}, "notes": ["The gradients are for atoms at rest. Vzz is the tensor's principal value of largest size. A coupling is the size of eQVzz/h, for the isotope's tabulated quadrupole moment Q (Stone, IAEA, INDC(NDS)-0833, 2021). A site's number counts its element's sites in the structure's order.", "The remaining notes are on the crystal's structure and ground state.", "The gap in r²SCAN is typically 20 to 30% too narrow, by our tests."], "structure": {"cell": {"a": 9.043, "b": 8.64, "c": 4.748}, "sites": [["Ga", "8d", 0.1287, 0.0843, 0.0992], ["Si", "4c", 0.4388, 0.25, 0.8965], ["O", "4c", 0.0269, 0.25, 0.3008], ["O", "4c", 0.2593, 0.25, 0.9556], ["O", "8d", 0.0111, 0.5954, 0.2172], ["F", "8d", 0.2483, 0.5648, 0.918]], "relaxed_in": "r²SCAN", "starting_structure": "a guess, made by putting other elements into another crystal's structure, and relaxing or resizing it with learned potentials"}, "values": {"sites": {"Ga": {"Vzz_1e21_V_per_m2": -0.96, "asymmetry": 0.66, "Vzz_axis": "at 53° to its shortest bond (to F)", "isotope": "69Ga", "quadrupole_coupling_size_MHz": 3.98, "highest_NQR_line_MHz": 2.13}, "Si": {"Vzz_1e21_V_per_m2": 0.62, "asymmetry": 0.46}, "O1": {"Vzz_1e21_V_per_m2": -9.39, "asymmetry": 0.59, "isotope": "17O", "quadrupole_coupling_size_MHz": 5.81, "highest_NQR_line_MHz": 1.65}, "O2": {"Vzz_1e21_V_per_m2": -8.85, "asymmetry": 0.8, "isotope": "17O", "quadrupole_coupling_size_MHz": 5.48, "highest_NQR_line_MHz": 1.5}, "O3": {"Vzz_1e21_V_per_m2": -8.79, "asymmetry": 0.67, "isotope": "17O", "quadrupole_coupling_size_MHz": 5.44, "highest_NQR_line_MHz": 1.52}, "F": {"Vzz_1e21_V_per_m2": 12.2, "asymmetry": 0.26}}}, "ground_state": {"method": "r²SCAN", "program": "dft", "energy_above_hull_meV_per_atom": 0, "magnetic_order": "none"}, "notes_on_the_results": {"notes": ["By Löwdin's projections, Ga's p orbital along the axis of Vzz holds 0.40 electrons, and the two across it 0.39 each on average. These counts move charge from anions to cations, so they compare only between sites with like neighbours, and to about 0.03 electron. In our tests an imbalance of under 0.2 electron followed the gradient poorly."]}, "run_times": {"this_property": ["r²SCAN single point with electric field gradients (36 atoms, 108 k-points): 12 s on 16 vCPUs (AMD EPYC).", "r²SCAN single point (36 atoms, 108 k-points): 20 s on 16 vCPUs (AMD EPYC).", "Together these used 8.5 vCPU-minutes."]}}